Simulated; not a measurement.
{"formula": "V5AlC2", "space_group": "Immm", "property": "optical response and colour of a metal", "method": {"name": "r²SCAN", "program": "dft", "known_error": "In our tests on 21 metals, its reflectance near 633 nm missed the measured one by 4 percentage points in the median, but by 19 to 28 in copper, TiN and AuAl₂, and in an earlier test by 38 in VN."}, "notes": ["The spectrum is that of independent particles, without local fields or spin–orbit coupling. The free electrons' damping isn't calculated, but taken as 0.1 eV. The transitions between bands are smeared by 0.1 eV, and their lifetimes, which would smooth peaks and dips, are left out.", "A reflectance is a flat surface's at normal incidence, and the colour is that of its mirror reflection in daylight. They and ε are means over polarisations. The film is free-standing and has that mean ε, and the sunlight is AM1.5G. The sphere is far smaller than the wavelength, and a value for a range is a mean over photon energy.", "The lowest plasmon is taken as the first energy at which ε₁ rises through zero with an ε₂ under 2, or under 5 if that zero is sharp. The strongest peak of energy loss can lie far higher. Over 8 eV ε₁ often grazes zero, so the plasmon can be many eV wide, and another zero could have counted. Its energy hasn't been tested against measurement."], "structure": {"cell": {"a": 3.055, "b": 5.414, "c": 11.054}, "sites": [["V", "2a", 0, 0, 0], ["V", "8l", 0, 0.2547, 0.3463], ["Al", "2d", 0.5, 0, 0.5], ["C", "4i", 0, 0, 0.1971]], "relaxed_in": "r²SCAN", "starting_structure": "a calculated one from the Alexandria database"}, "values": {"unscreened_plasma_energy_of_free_electrons_eV": 3.38, "least_unscreened_plasma_energy_over_polarisations_eV": 2.57, "polarisation_of_plasmon_and_onset": "along b", "lowest_plasmon_eV": 21.95, "interband_onset_eV": null, "reflectance_percent": {"450 nm": 52, "550 nm": 54, "633 nm": 55, "650 nm": 55}, "permittivity_at_633_nm": {"ε1": 2.5, "ε2": 24}, "interband_ε2": {"0.5 eV": 72, "0.75 eV": 58, "1 eV": 39, "1.25 eV": 32, "1.5 eV": 26, "2 eV": 24, "3 eV": 16, "5 eV": 10}, "colour_CIELAB": {"L*": 79, "a*": 0, "b*": 2, "C*": 2}, "sunlight_absorbed_by_an_opaque_piece_percent": 42, "daylight_through_a_10_nm_film_percent": 20, "width_of_hyperbolic_range_eV": 0.0, "absorption_of_a_small_sphere_in_water_um2_per_um3": {"400 to 700 nm": 13, "700 to 1350 nm": 4.9}, "mean_interband_ε2_from_800_to_2500_nm": 43}, "ground_state": {"method": "r²SCAN", "program": "dft", "energy_above_hull_meV_per_atom": 90, "magnetic_order": "none"}, "notes_on_the_results": {"notes": ["The free electrons' plasma energy is 3.38 eV (3.7 along a, 3.8 along b and 2.6 along c). The plasmon is given for light polarised along b, where the crystal conducts best. That polarisation's ε₁ first rises through zero at 1.56 eV, but with an ε₂ of 21 that is too damped to count as a plasmon. The lowest zero that is sharp, or has little loss, is the plasmon at 21.95 eV.", "For light polarised along b, the ε₂ of the transitions between bands is already over 1 at 0.3 eV, the lowest energy that is looked at, so no onset is given. A clear window, in which it stays under 1 just above the plasmon, is looked for only where the plasmon lies under 5 eV.", "At 633 nm, depending on the polarisation, it reflects 55% along a, 52% along b and 57% along c, a contrast of 5 points.", "The absorption of a small sphere of it in water has no strong, clear peak between 0.5 and 5 eV, but rises to 48 μm² per μm³ by 5 eV. The sphere's plasmon needs ε₁ near −3.5 and a small ε₂.", "From 3.38 eV to 5.83 eV, ε₁ is negative for one polarisation and positive for another, and that is the widest of several such stretches. But to count as hyperbolic it has to be larger in size than ε₂ in both, and no such range is 0.05 eV wide. Within that stretch it comes nearest at 5.24 eV, where ε is 0.18 + 9.6i along a, −2.3 + 8.7i along b and 2.1 + 9.3i along c."]}, "run_times": {"this_property": ["r²SCAN single point with independent-particle optics (8 atoms, 648 k-points, 56 empty bands): 8.1 min on 4 vCPUs (AMD EPYC)."]}}